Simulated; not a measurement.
{"formula": "BaI2", "space_group": "Pnma", "property": "relaxed structure and ground state", "method": {"name": "PBEsol", "program": "VASP 6.6.1", "in_general": "The crystal is relaxed with density functional theory in VASP, a plane-wave PAW code, using PBEsol, a GGA functional, with spin. DFT starts from a learned potential's guess (PET-MAD or PET-OMat) where that lies near the starting structure, and from the starting structure too where the guess goes far. A few collinear magnetic orders are tried wherever a moment survives, and the relaxation keeps the starting symmetry unless such an order lowers it. All this is at 0 K, for perfectly ordered crystals, without zero-point energy, spin–orbit coupling, a Hubbard U or long-range dispersion forces. VASP gives the energies, forces and stresses, and our own optimiser moves the atoms and the cell, with the stress corrected for the finite cutoff.", "caveats": ["Spin–orbit coupling, which is left out, may narrow this gap. In our tests on 207 iodides, pooled over methods from PBE and r²SCAN to hybrids and G₀W₀, it took 0.2 eV off the gap in the median, and up to 0.5."]}, "values": {"volume_Å3_per_atom": 40.37, "density_g_per_cm3": 5.36, "formation_energy_eV_per_atom": -1.82, "band_gap_eV": 3.14, "least_direct_gap_eV": 3.14, "magnetic_order": "none"}, "structure": {"cell": {"a": 8.764, "b": 5.227, "c": 10.574}, "sites": [["Ba", "4c", 0.2481, 0.25, 0.12], ["I", "4c", 0.0266, 0.25, 0.8324], ["I", "4c", 0.1433, 0.25, 0.4303]], "relaxed_in": "PBEsol", "starting_structure": "a measured one from the Crystallography Open Database", "before_relaxation": {"space_group": "Pnma", "cell": {"a": 8.922, "b": 5.304, "c": 10.695}, "sites": [["Ba", "4c", 0.2366, 0.25, 0.1215], ["I", "4c", 0.029, 0.25, 0.8387], ["I", "4c", 0.1393, 0.25, 0.4265]]}}, "measured": ["Measured at an unlisted temperature: a = 8.922 Å, b = 5.304 Å and c = 10.695 Å (Brackett et al., Journal of Physical Chemistry 67, 2132, 1963; COD 1527184). The relaxed volume is 4.3% smaller. In the measured cell, the relaxed fractional coordinates put every atom within 0.11 Å of its measured place."], "notes_on_the_results": {"notes": ["Relaxed BaI₂: space group Pnma, 12 atoms in the primitive cell, 40.37 Å³ per atom, 5.36 g/cm³", "Neighbours: Ba has 9 I at 3.41 to 3.97 Å. I1 has 5 Ba (2 at 3.59, 1 at 3.61 and 2 at 3.97 Å). I2 has 4 Ba (1 at 3.41, 2 at 3.43 and 1 at 3.50 Å).", "Formation energy: −1.820 eV per atom, from bcc Ba (space group Im-3m) and solid I₂ (space group Cmce).", "Magnetism: no moments survive from a start with parallel spins.", "Band gap (PBEsol): 3.14 eV, direct, at Γ. Spin–orbit coupling, which is left out, may narrow this gap. In our tests on 207 iodides, pooled over methods from PBE and r²SCAN to hybrids and G₀W₀, it took 0.2 eV off the gap in the median, and up to 0.5."]}, "run_times": {"this_calculation": ["VASP, PBEsol single point (12 atoms, 12 k-points, spin-polarised, light settings): 66 s on 16 vCPUs (AMD EPYC).", "The learned potential PET-OMat, finite-difference Hessian to precondition DFT's relaxation, 2 runs (12 atoms): 10 to 12 s each on 4 vCPUs (AMD EPYC).", "VASP, PBEsol relaxation, 2 runs (12 atoms): 1.8 min (54 k-points, 3 steps) and 2.4 min (12 k-points, 5 steps) on 16 vCPUs (AMD EPYC).", "VASP, PBEsol single point with band energies (12 atoms, 24 k-points, bands at 72 k-points): 2.4 min on 16 vCPUs (AMD EPYC).", "Together these used 2.1 vCPU-hours."]}}